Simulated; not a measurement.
{"material": "amorphous SiO₂/largely crystalline HfO₂ with an oxide layer of 50% La and 50% Ta", "family": "dipole layers between amorphous silica and largely crystalline hafnia", "design": {"dopant": "La", "codopant": "Ta", "share": 50}, "added_cations_1e14_per_cm2": {"La": 3.63, "Ta": 3.63}, "method": "Learned potentials made this structure. NEP89 quenched the two films, and PET-MAD relaxed them, and then, with every mass set to 25 u, melted the middle of the stack at 5000 K, held it at 3200 K for 4.5 ps, cooled it to 1400 K in 9 ps and then to 100 K, and relaxed it. r²SCAN at 500 eV (PAW, Γ point, dipole correction) then relaxed it for up to 12 steps, towards 0.12 eV/Å. Atoms tagged 0 stayed where the potentials put them, and those tagged 2 moved as one body. The undoped stacks' and crystalline oxides' values were calculated beforehand in the DFT code, with the same PAW files. A threshold shift is the vacuum step of a blank, which is the same stack with a layer of HfO₂, less this stack's.", "check_against_measurements": "This method missed its check: for six elements, differences between mean shifts were 0.32 V off, where 0.25 was allowed and predicting no change gives 0.44. That supports a large change's direction, and not its size. The other quantities are unchecked.", "limits": "There is no silicon channel, gate metal or fixed charge, and the layer was put at the interface by hand. The potentials have no explicit long-range electrostatics. PET-MAD's energies favour large dipoles more than r²SCAN's do, so it probably exaggerates differences between layers. The slab's free faces can set its gap. The melt's height is fixed by an assumed volume for each oxide, which the added thickness mostly repeats.", "note": "This is one small glass. Its step scatters from glass to glass by 0.6 to 1.2 V, depending on the layer, so only the mean of many is a prediction. A state's shares are as the DFT code divides it among the atoms, and another division would give other shares.", "zero_of_the_shifts": "The blank only adds HfO₂ to HfO₂, which should shift nothing, yet its vacuum step lies 0.26 ± 0.05 V from that of the stack with no layer, for an unknown cause. So the zero of these shifts is unsure by about that much, and those from the blank were mostly more negative than the measured ones.", "threshold_shift_of_all_cells_V": {"mean": -0.384, "standard_error": 0.066, "cells": 128, "mean_from_the_stack_with_no_layer": -0.119}, "r2SCAN": {"vacuum_step_hafnia_less_silica_eV": -1.023, "slab_gap_eV": 4.217, "highest_filled_state_shares": {"O": 0.95, "Si": 0.0, "Hf": 0.03, "La": 0.0, "Ta": 0.01}, "lowest_empty_state_shares": {"O": 0.35, "Si": 0.01, "Hf": 0.09, "La": 0.04, "Ta": 0.51}, "threshold_shift_V": -0.392, "largest_force_left_eV_per_angstrom": 0.638, "dopants": {"La": {"effective_coordination_number": 5.38, "oxygen_bond_angstrom": 2.417, "share_of_its_oxygens_on_Si": 0.36, "share_of_its_oxygens_on_Hf": 0.55}, "Ta": {"effective_coordination_number": 4.71, "oxygen_bond_angstrom": 1.924, "share_of_its_oxygens_on_Si": 0.21, "share_of_its_oxygens_on_Hf": 0.63}}, "Si_O_Si_bridges": 44, "oxygens_on_one_Si": 8, "O_O_bonds": 0}, "structure_from_the_learned_potentials": {"cell_angstrom": [10.5, 10.5, 30.0], "elements": "O O O O O Si Si O Si Si Si O Si Si O O O Si O Si Si O O Si Si Si O O O O O Si O O O O O O O O Si O O O Si O O O O O O O O Si O O O Si Si O Si Si Si O Si O Si O O O O O Hf O O O Hf O Hf O O O O O O O Hf O O O Hf Hf O O O O Hf O O O O O O Hf Hf O Hf O Hf O O Hf O O Hf Hf O O Hf O Hf O Hf O Hf O Hf O O Hf O Hf O O Hf O O O O O O O Hf Hf O O La O Ta La O O O O O O La O O Ta La Ta O O O O Ta O", "tags": "101011000000111100101101001100010011001110100001010111001011010010110110211222221212112212212221212111111112222111222112211211122212121221211211111111111111111111111111", "positions_angstrom": [[10.468, 7.611, 11.427], [6.463, 9.793, 5.449], [6.234, 7.5, 12.26], [7.145, 3.904, 5.83], [9.178, 4.436, 10.549], [9.396, 0.695, 9.23], [5.062, 9.721, 6.287], [4.737, 3.018, 6.373], [2.286, 0.317, 6.366], [1.471, 7.931, 7.635], [6.609, 5.971, 8.722], [3.157, 4.156, 8.103], [3.21, 6.382, 11.509], [10.136, 6.553, 12.608], [1.21, 8.069, 9.206], [4.072, 5.122, 12.09], [5.326, 6.929, 8.347], [5.747, 4.28, 6.564], [4.212, 7.346, 10.615], [3.699, 2.698, 7.562], [0.577, 8.78, 10.491], [5.156, 2.88, 11.279], [3.79, 0.089, 5.73], [5.099, 3.981, 12.47], [8.681, 3.822, 6.397], [6.807, 9.943, 8.716], [9.984, 9.904, 10.021], [3.521, 0.915, 11.071], [4.597, 8.189, 6.177], [6.177, 4.528, 8.115], [0.676, 4.201, 8.741], [3.988, 2.245, 10.328], [8.748, 3.639, 8.017], [8.982, 10.395, 5.51], [10.182, 7.299, 14.053], [6.838, 5.993, 10.293], [1.889, 9.407, 7.078], [8.011, 6.479, 8.001], [9.833, 2.094, 9.96], [7.748, 0.643, 9.29], [2.161, 4.38, 9.39], [4.516, 2.015, 8.781], [1.576, 1.136, 19.107], [9.978, 0.842, 7.726], [9.97, 1.032, 6.11], [5.452, 10.163, 7.826], [8.366, 7.775, 5.687], [2.629, 3.14, 10.345], [2.732, 6.909, 7.383], [1.817, 9.524, 11.188], [0.962, 0.732, 5.502], [10.26, 9.972, 13.384], [2.464, 10.455, 13.489], [3.033, 10.193, 11.962], [9.45, 2.54, 5.75], [2.49, 1.681, 7.24], [6.59, 4.69, 12.535], [7.912, 9.303, 6.028], [5.322, 8.367, 11.17], [6.254, 9.115, 10.057], [9.066, 6.73, 6.741], [7.055, 6.134, 11.872], [4.341, 6.862, 7.038], [4.889, 5.607, 6.133], [0.926, 0.406, 14.028], [9.337, 5.275, 6.06], [9.735, 3.644, 9.298], [2.708, 7.169, 12.8], [0.046, 7.358, 7.072], [2.282, 5.701, 10.316], [8.537, 6.196, 12.445], [7.828, 9.237, 7.661], [9.649, 9.409, 23.011], [2.404, 6.087, 19.195], [0.93, 5.553, 16.874], [0.262, 0.66, 22.732], [6.981, 7.659, 24.102], [5.829, 2.409, 24.541], [4.39, 2.408, 23.022], [3.021, 9.401, 24.484], [6.853, 2.371, 20.424], [0.577, 5.91, 24.547], [9.62, 4.598, 18.902], [5.83, 5.913, 24.541], [3.075, 4.246, 16.01], [1.46, 3.624, 19.96], [6.981, 4.16, 24.107], [3.02, 5.904, 24.495], [2.012, 9.14, 19.941], [0.263, 4.158, 22.735], [9.646, 2.41, 23.014], [3.25, 7.551, 20.349], [2.984, 0.658, 22.536], [5.51, 4.158, 22.726], [3.021, 2.4, 24.5], [8.071, 9.298, 15.296], [9.648, 5.91, 23.01], [4.06, 2.337, 20.786], [0.578, 2.407, 24.551], [9.023, 5.932, 21.001], [4.333, 9.336, 20.86], [9.434, 2.491, 20.755], [4.749, 3.378, 13.933], [5.572, 2.25, 18.83], [6.389, 6.5, 17.939], [5.812, 8.771, 17.031], [6.547, 10.427, 16.162], [5.511, 7.656, 22.716], [4.392, 5.906, 23.021], [2.987, 7.646, 22.536], [8.268, 2.413, 24.479], [8.485, 7.862, 20.472], [7.405, 7.991, 18.808], [4.175, 5.855, 21.015], [1.729, 7.655, 24.121], [1.728, 4.154, 24.127], [8.237, 4.159, 22.522], [10.08, 7.45, 19.163], [3.017, 5.922, 17.288], [8.237, 0.664, 22.522], [6.978, 0.66, 24.105], [9.56, 9.51, 20.85], [3.0, 0.477, 20.345], [8.268, 9.41, 24.472], [3.246, 4.191, 20.289], [9.194, 3.922, 14.762], [8.135, 0.718, 20.306], [2.985, 4.147, 22.543], [0.578, 9.407, 24.549], [4.394, 9.406, 23.013], [6.817, 0.469, 18.383], [1.73, 0.656, 24.123], [4.388, 0.507, 18.908], [0.265, 7.66, 22.727], [8.098, 4.222, 20.312], [5.83, 9.409, 24.535], [8.269, 5.913, 24.474], [7.015, 9.543, 20.651], [8.239, 7.657, 22.52], [4.69, 7.49, 18.913], [4.31, 3.862, 18.589], [5.508, 0.66, 22.72], [0.106, 2.577, 19.0], [5.712, 9.346, 19.11], [10.194, 8.011, 16.673], [5.199, 10.234, 14.831], [0.986, 4.001, 14.996], [8.213, 6.022, 17.046], [4.984, 3.726, 15.817], [4.012, 8.389, 14.66], [5.251, 2.095, 16.672], [6.718, 5.405, 19.526], [7.446, 3.184, 18.073], [7.929, 1.462, 15.706], [10.208, 2.891, 16.975], [0.328, 5.096, 12.79], [0.443, 9.624, 18.356], [5.027, 5.668, 16.612], [4.446, 9.369, 12.141], [9.828, 8.876, 15.02], [9.122, 3.428, 12.531], [8.337, 3.1, 16.356], [9.456, 0.812, 18.791], [0.69, 1.971, 13.781], [6.788, 4.099, 15.591], [2.839, 7.594, 16.386], [9.911, 6.178, 17.799], [0.745, 10.262, 15.572]]}, "structure_after_r2SCAN": {"cell_angstrom": [10.5, 10.5, 30.0], "elements": "O O O O O Si Si O Si Si Si O Si Si O O O Si O Si Si O O Si Si Si O O O O O Si O O O O O O O O Si O O O Si O O O O O O O O Si O O O Si Si O Si Si Si O Si O Si O O O O O Hf O O O Hf O Hf O O O O O O O Hf O O O Hf Hf O O O O Hf O O O O O O Hf Hf O Hf O Hf O O Hf O O Hf Hf O O Hf O Hf O Hf O Hf O Hf O O Hf O Hf O O Hf O O O O O O O Hf Hf O O La O Ta La O O O O O O La O O Ta La Ta O O O O Ta O", "tags": "101011000000111100101101001100010011001110100001010111001011010010110110211222221212112212212221212111111112222111222112211211122212121221211211111111111111111111111111", "positions_angstrom": [[10.212, 7.725, 11.115], [6.463, 9.793, 5.449], [6.16, 7.481, 12.274], [7.145, 3.904, 5.83], [9.086, 4.47, 10.527], [9.416, 0.764, 9.234], [5.062, 9.721, 6.287], [4.737, 3.018, 6.373], [2.286, 0.317, 6.366], [1.471, 7.931, 7.635], [6.609, 5.971, 8.722], [3.157, 4.156, 8.103], [3.25, 6.242, 11.455], [10.029, 6.792, 12.397], [1.327, 8.16, 9.198], [4.317, 5.025, 11.681], [5.326, 6.929, 8.347], [5.747, 4.28, 6.564], [4.094, 7.428, 10.671], [3.699, 2.698, 7.562], [0.616, 8.848, 10.444], [5.032, 2.584, 11.484], [3.79, 0.089, 5.73], [5.19, 3.917, 12.438], [8.681, 3.822, 6.397], [6.807, 9.943, 8.716], [10.148, 10.063, 10.003], [3.431, 0.631, 10.596], [4.597, 8.189, 6.177], [6.177, 4.528, 8.115], [0.676, 4.201, 8.741], [3.951, 2.137, 10.313], [8.748, 3.639, 8.017], [8.982, 10.395, 5.51], [10.231, 7.793, 13.667], [6.812, 6.07, 10.28], [1.889, 9.407, 7.078], [8.011, 6.479, 8.001], [9.835, 2.157, 9.951], [7.77, 0.622, 9.304], [2.161, 4.331, 9.383], [4.516, 2.015, 8.781], [2.408, 1.758, 18.512], [9.978, 0.842, 7.726], [9.97, 1.032, 6.11], [5.452, 10.163, 7.826], [8.366, 7.775, 5.687], [2.62, 3.085, 10.352], [2.732, 6.909, 7.383], [1.827, 9.262, 11.447], [0.962, 0.732, 5.502], [10.501, 10.686, 13.013], [2.665, 11.04, 13.211], [3.059, 10.216, 11.867], [9.45, 2.54, 5.75], [2.49, 1.681, 7.24], [6.701, 4.602, 12.403], [7.912, 9.303, 6.028], [5.282, 8.378, 11.178], [6.223, 9.117, 10.061], [9.066, 6.73, 6.741], [7.021, 6.129, 11.854], [4.341, 6.862, 7.038], [4.889, 5.607, 6.133], [1.18, 1.076, 13.722], [9.337, 5.275, 6.06], [9.717, 3.692, 9.307], [2.688, 6.58, 12.912], [0.046, 7.358, 7.072], [2.294, 5.675, 10.247], [8.464, 6.354, 12.449], [7.828, 9.237, 7.661], [10.469, 10.026, 22.494], [3.114, 6.715, 18.73], [1.399, 6.424, 16.222], [1.082, 1.277, 22.215], [7.8, 8.276, 23.586], [6.649, 3.026, 24.025], [5.209, 3.025, 22.505], [3.841, 10.018, 23.967], [7.681, 2.903, 20.121], [1.397, 6.527, 24.031], [10.384, 5.242, 18.368], [6.649, 6.53, 24.025], [3.454, 4.919, 15.938], [2.267, 4.228, 19.418], [7.801, 4.777, 23.591], [3.84, 6.521, 23.979], [2.784, 9.781, 19.436], [1.082, 4.775, 22.218], [10.466, 3.027, 22.497], [3.996, 8.202, 19.884], [3.804, 1.275, 22.02], [6.329, 4.775, 22.209], [3.84, 3.017, 23.984], [8.382, 10.037, 14.805], [10.468, 6.527, 22.494], [4.898, 3.011, 20.216], [1.397, 3.024, 24.034], [9.793, 6.549, 20.469], [5.117, 9.936, 20.377], [10.275, 3.086, 20.23], [4.853, 3.747, 14.011], [6.399, 2.806, 18.584], [6.913, 6.794, 17.653], [6.31, 9.762, 16.581], [7.096, 11.424, 15.72], [6.33, 8.273, 22.199], [5.212, 6.523, 22.504], [3.807, 8.263, 22.019], [9.088, 3.03, 23.963], [9.244, 8.474, 19.952], [7.996, 8.362, 18.32], [4.917, 6.484, 20.497], [2.549, 8.272, 23.604], [2.547, 4.772, 23.61], [9.057, 4.776, 22.006], [10.815, 8.116, 18.638], [3.387, 6.824, 16.798], [9.057, 1.281, 22.006], [7.798, 1.277, 23.588], [10.345, 10.111, 20.368], [3.733, 1.073, 19.834], [9.088, 10.027, 23.955], [4.02, 4.831, 19.756], [9.684, 4.872, 14.575], [8.994, 1.282, 19.802], [3.804, 4.764, 22.026], [1.398, 10.024, 24.032], [5.214, 10.023, 22.497], [7.628, 1.138, 18.021], [2.549, 1.273, 23.606], [5.184, 1.098, 18.513], [1.085, 8.277, 22.21], [8.914, 4.781, 19.847], [6.649, 10.026, 24.018], [9.089, 6.53, 23.958], [7.843, 10.098, 20.132], [9.059, 8.274, 22.003], [5.419, 8.128, 18.457], [5.245, 4.532, 17.985], [6.327, 1.277, 22.203], [0.894, 3.152, 18.453], [6.483, 9.93, 18.645], [10.438, 8.695, 16.233], [5.781, 11.103, 14.388], [1.656, 4.88, 14.321], [8.716, 6.447, 16.65], [5.331, 4.333, 15.872], [5.081, 9.047, 14.804], [5.876, 2.609, 16.437], [7.323, 5.82, 19.258], [8.246, 3.787, 17.845], [8.482, 2.428, 15.076], [10.834, 3.496, 16.503], [0.332, 5.406, 12.393], [1.316, 10.201, 17.652], [5.358, 6.644, 16.156], [4.47, 9.414, 12.195], [10.075, 9.478, 14.544], [9.316, 3.577, 12.601], [8.994, 3.929, 16.044], [10.307, 1.369, 18.277], [0.978, 2.65, 13.504], [7.093, 4.801, 15.605], [3.228, 8.656, 16.175], [10.431, 6.864, 17.291], [0.96, 10.884, 15.213]]}, "run_times": ["melt and quench of 2 cells with the learned potential PET-MAD, 64 runs (168 atoms): 2,310 to 6,753 s each on 4 vCPUs (AMD EPYC, Intel Xeon).", "r²SCAN relaxation, 128 runs (168 atoms): 128 to 709 s each on 16 vCPUs (AMD EPYC, Intel Xeon).", "HSE06 single point, 4 runs (168 atoms): 451 to 754 s each on 16 vCPUs (AMD EPYC)."]}